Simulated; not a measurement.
{"formula": "NaTeO2Cl", "space_group": "P2_1/m", "property": "electric field gradients and quadrupole couplings", "method": {"name": "r²SCAN", "program": "dft", "known_error": "In our tests on 74 crystals, 83 quadrupole couplings of various elements lay typically 10% from the measured ones, and within 25% four times in five, though small ones can be far off."}, "notes": ["The gradients are for atoms at rest. Vzz is the tensor's principal value of largest size. A coupling is the size of eQVzz/h, for the isotope's tabulated quadrupole moment Q (Stone, IAEA, INDC(NDS)-0833, 2021). A site's number counts its element's sites in the structure's order.", "Spin–orbit coupling is left out, which can move the gradients at and beside Te. In our tests it moved some heavy elements' by next to nothing, and Bi's in Bi₂Se₃ by over half.", "The remaining notes are on the crystal's structure and ground state.", "The gap in r²SCAN is typically 20 to 30% too narrow, by our tests."], "values": {"sites": {"Na": {"Vzz_1e21_V_per_m2": 0.69, "asymmetry": 0.4, "isotope": "23Na", "quadrupole_coupling_size_MHz": 1.75, "highest_NQR_line_MHz": 0.896}, "Te": {"Vzz_1e21_V_per_m2": -63.9, "asymmetry": 0.34}, "Cl": {"Vzz_1e21_V_per_m2": -2.48, "asymmetry": 0.29, "Vzz_axis": "at 76° to its shortest bond (to Na)", "isotope": "35Cl", "quadrupole_coupling_size_MHz": 4.9, "highest_NQR_line_MHz": 2.49}, "O1": {"Vzz_1e21_V_per_m2": -10.3, "asymmetry": 0.25, "isotope": "17O", "quadrupole_coupling_size_MHz": 6.36, "highest_NQR_line_MHz": 1.89}, "O2": {"Vzz_1e21_V_per_m2": 11.9, "asymmetry": 0.05, "isotope": "17O", "quadrupole_coupling_size_MHz": 7.34, "highest_NQR_line_MHz": 2.2}}}, "structure": {"cell": {"a": 6.115, "b": 4.024, "c": 7.603, "beta": 101.53}, "sites": [["Na", "2e", 0.2014, 0.25, 0.4475], ["Te", "2e", 0.1607, 0.25, 0.8948], ["Cl", "2e", 0.5678, 0.25, 0.2885], ["O", "2e", 0.9315, 0.25, 0.055], ["O", "2e", 0.9756, 0.25, 0.676]], "relaxed_in": "r²SCAN", "starting_structure": "a calculated one, made by putting other elements into a structure from the Materials Project or the Crystallography Open Database and relaxing it with the learned potential PET-OMat"}, "ground_state": {"method": "r²SCAN", "program": "dft", "energy_above_hull_meV_per_atom": 23, "magnetic_order": "none"}, "notes_on_the_results": {"notes": ["By Löwdin's projections, Cl's p orbital along the axis of Vzz holds 1.93 electrons, and the two across it 1.88 each on average. These counts move charge from anions to cations, so they compare only between sites with like neighbours, and to about 0.03 electron. In our tests an imbalance of under 0.2 electron followed the gradient poorly."]}, "run_times": {"this_property": ["r²SCAN single point with electric field gradients (10 atoms, 200 k-points): 14 s on 4 vCPUs (AMD EPYC).", "r²SCAN single point (10 atoms, 200 k-points): 12 s on 4 vCPUs (AMD EPYC).", "Together these used 1.7 vCPU-minutes."]}}